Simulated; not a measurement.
{"material": "amorphous SiO₂/largely crystalline HfO₂ with an oxide layer of 75% Dy and 25% Ge", "family": "dipole layers between amorphous silica and largely crystalline hafnia", "design": {"dopant": "Ge", "codopant": "Dy", "share": 75}, "added_cations_1e14_per_cm2": {"Dy": 5.44, "Ge": 1.81}, "method": "Learned potentials made this structure. NEP89 quenched the two films, and PET-MAD relaxed them, and then, with every mass set to 25 u, melted the middle of the stack at 5000 K, held it at 3200 K for 4.5 ps, cooled it to 1400 K in 9 ps and then to 100 K, and relaxed it. r²SCAN in our DFT code at 500 eV (PAW, Γ point, dipole correction) then relaxed it for up to 12 steps, towards 0.12 eV/Å. Atoms tagged 0 stayed where the potentials put them, and those tagged 2 moved as one body. The undoped stacks' and crystalline oxides' values were calculated beforehand in our DFT code, with the same PAW files. A threshold shift is the vacuum step of a blank, which is the same stack with a layer of HfO₂, less this stack's. The learned potential is poor for open 4f shells, so it melted Y in place of Dy, and only the DFT relaxation tells the two apart. There Dy is trivalent, with its 4f electrons held in the core, so their levels are left out of the gap.", "check_against_measurements": "This method missed its check: for six elements, differences between mean shifts were 0.32 V off, where 0.25 was allowed and predicting no change gives 0.44. That supports a large change's direction, and not its size. The other quantities are unchecked. Measured with Dy alone, in other stacks: about −0.25 V from a 1 nm cap, of which an unknown share reached the interface (Van Elshocht et al., Journal of Vacuum Science and Technology B 27, 209, 2009). No measured shift was compared for Ge.", "limits": "There is no silicon channel, gate metal or fixed charge, and the layer was put at the interface by hand. The potentials have no explicit long-range electrostatics. PET-MAD's energies favour large dipoles more than r²SCAN's do, so it probably exaggerates differences between layers. The slab's free faces can set its gap. The melt's height is fixed by an assumed volume for each oxide, which the added thickness mostly repeats.", "note": "This is one small glass. Its step scatters from glass to glass by 0.6 to 1.2 V, depending on the layer, so only the mean of many is a prediction. A state's shares are as our DFT code divides it among the atoms, and another division would give other shares.", "caution": "Some of these results are doubtful; see the notes after them.", "zero_of_the_shifts": "The blank only adds HfO₂ to HfO₂, which should shift nothing, yet its vacuum step lies 0.26 ± 0.05 V from that of the stack with no layer, for an unknown cause. So the zero of these shifts is unsure by about that much, and those from the blank were mostly more negative than the measured ones.", "threshold_shift_of_all_cells_V": {"mean": -0.312, "standard_error": 0.073, "cells": 125, "mean_from_the_stack_with_no_layer": -0.043}, "r2SCAN": {"vacuum_step_hafnia_less_silica_eV": -1.337, "slab_gap_eV": 4.303, "highest_filled_state_shares": {"Si": 0.03, "O": 0.95, "Hf": 0.01, "Dy": 0.01, "Ge": 0.0}, "lowest_empty_state_shares": {"Si": 0.0, "O": 0.53, "Hf": 0.38, "Dy": 0.08, "Ge": 0.01}, "threshold_shift_V": 0.486, "largest_force_left_eV_per_angstrom": 0.114, "dopants": {"Dy": {"effective_coordination_number": 4.88, "oxygen_bond_angstrom": 2.247, "share_of_its_oxygens_on_Si": 0.41, "share_of_its_oxygens_on_Hf": 0.7}, "Ge": {"effective_coordination_number": 4.42, "oxygen_bond_angstrom": 1.794, "share_of_its_oxygens_on_Si": 0.22, "share_of_its_oxygens_on_Hf": 0.89}}, "Si_O_Si_bridges": 41, "oxygens_on_one_Si": 14, "O_O_bonds": 0}, "structure_from_the_learned_potentials": {"cell_angstrom": [10.5, 10.5, 29.0], "elements": "Si O Si O O O O O O Si O O O O Si Si O Si O Si O O O O Si O Si Si O O Si O O Si Si Si O O O Si O Si O O O Si Si Si Si O O O O O O O O O O O Si Si O O Si O O Si O O O O O O O Hf Hf O O Hf O O O Hf O O Hf O Hf O O Hf O Hf O O Hf Hf O O Hf O O Hf O O O O Hf Hf Hf O O O O O Hf O Hf O O O O O O O O Hf Hf O O O Hf Hf Hf O O O O O O Hf Hf O O Dy Ge O O Dy O Dy O O Dy Dy O O Ge O Dy O O O O", "tags": "000101000011010100011110011110011111011001010010000110010001110111100011112121111121212121212111112212112121222211122122222112111221221212221222111111111111111111111", "positions_angstrom": [[9.522, 5.212, 6.315], [1.116, 10.161, 7.525], [8.882, 2.516, 6.308], [1.631, 10.434, 11.744], [2.77, 6.05, 5.482], [9.52, 1.051, 14.154], [8.828, 3.955, 5.531], [6.67, 3.954, 8.881], [2.35, 8.626, 5.6], [1.227, 9.735, 5.936], [0.583, 5.64, 12.433], [8.568, 6.49, 12.772], [7.623, 1.512, 6.041], [4.456, 8.047, 10.14], [9.323, 7.994, 6.254], [3.367, 4.491, 9.059], [2.025, 3.406, 5.22], [4.542, 7.228, 8.765], [2.175, 1.933, 7.271], [2.943, 0.786, 11.159], [8.662, 1.258, 10.329], [0.497, 1.719, 9.333], [3.161, 2.171, 11.931], [5.944, 7.46, 7.947], [6.15, 8.318, 6.567], [4.34, 10.455, 11.36], [9.969, 6.67, 11.999], [10.118, 7.981, 9.377], [2.789, 0.628, 9.528], [8.635, 5.38, 7.682], [1.447, 2.0, 5.813], [6.772, 10.042, 10.399], [5.972, 2.07, 10.782], [3.305, 6.74, 16.474], [10.071, 2.432, 13.499], [9.844, 2.375, 10.302], [1.71, 0.561, 5.092], [4.212, 3.122, 9.275], [5.273, 7.864, 12.725], [3.375, 7.465, 6.051], [9.518, 6.581, 5.472], [5.857, 0.515, 11.312], [7.717, 8.217, 6.147], [4.454, 5.694, 9.228], [3.365, 7.484, 7.676], [2.111, 4.739, 6.196], [1.367, 8.844, 11.487], [8.258, 4.146, 8.658], [6.875, 0.624, 7.207], [3.033, 4.495, 7.492], [9.944, 7.774, 7.761], [1.696, 6.414, 16.696], [10.302, 2.54, 11.871], [5.924, 9.937, 6.659], [8.842, 2.826, 7.906], [9.187, 9.178, 9.931], [4.935, 7.755, 5.595], [0.576, 4.932, 6.694], [10.242, 9.147, 5.566], [1.104, 8.451, 9.923], [8.188, 10.374, 9.668], [5.726, 2.692, 9.279], [5.98, 1.523, 8.199], [9.741, 6.741, 10.356], [4.107, 7.529, 11.634], [9.162, 3.861, 10.009], [3.935, 7.696, 17.611], [1.67, 0.915, 8.423], [10.326, 1.927, 5.936], [8.086, 10.448, 8.052], [2.166, 4.524, 10.075], [2.68, 8.14, 12.061], [6.604, 6.917, 15.066], [2.73, 5.791, 19.289], [1.427, 4.667, 23.903], [1.248, 10.188, 17.644], [8.432, 6.112, 22.373], [3.751, 3.444, 18.669], [8.284, 6.166, 20.15], [6.823, 7.467, 19.816], [1.163, 2.681, 13.921], [1.398, 0.877, 20.222], [6.675, 2.276, 21.897], [10.166, 1.966, 19.636], [1.42, 2.223, 23.84], [7.916, 4.483, 16.399], [3.176, 3.519, 23.479], [6.742, 8.963, 18.585], [6.677, 3.526, 23.483], [3.837, 5.216, 16.854], [4.93, 9.917, 23.9], [1.799, 4.542, 17.917], [10.174, 7.519, 21.882], [4.744, 5.217, 18.677], [8.727, 3.14, 18.678], [0.356, 8.669, 16.521], [7.064, 8.103, 16.778], [5.014, 0.863, 16.633], [6.68, 10.246, 22.086], [8.433, 9.924, 23.897], [6.757, 2.168, 19.674], [3.18, 4.99, 22.088], [10.35, 5.376, 17.873], [3.078, 1.898, 19.658], [10.176, 10.245, 22.076], [3.188, 0.668, 17.935], [3.175, 2.269, 21.892], [1.369, 8.833, 18.998], [4.93, 0.86, 22.377], [10.18, 8.773, 23.466], [1.428, 0.857, 22.365], [10.168, 2.273, 21.886], [9.746, 6.562, 15.188], [8.737, 7.222, 17.548], [6.382, 4.092, 19.227], [8.428, 2.231, 23.849], [4.93, 6.108, 22.376], [6.407, 4.559, 13.755], [3.181, 8.771, 23.47], [6.69, 7.524, 21.891], [3.183, 7.517, 21.887], [3.182, 10.242, 22.079], [4.924, 4.669, 23.908], [6.467, 6.354, 18.048], [1.344, 0.321, 15.574], [1.429, 7.476, 23.835], [3.72, 1.66, 15.163], [4.904, 5.932, 13.842], [8.271, 5.118, 18.306], [8.439, 7.48, 23.848], [6.679, 4.997, 22.094], [8.146, 9.187, 15.355], [8.428, 0.864, 22.371], [1.429, 6.103, 22.369], [8.172, 5.434, 14.472], [4.923, 2.226, 23.853], [8.38, 1.109, 20.287], [4.935, 7.477, 23.846], [8.429, 4.674, 23.904], [10.178, 4.99, 22.083], [4.949, 1.254, 20.214], [6.685, 8.774, 23.476], [10.175, 3.52, 23.475], [1.431, 9.917, 23.89], [10.226, 0.895, 17.95], [2.222, 4.282, 12.203], [1.985, 1.953, 15.319], [0.082, 8.306, 12.418], [6.287, 0.589, 12.866], [3.078, 7.902, 19.612], [6.269, 1.881, 15.361], [8.179, 2.333, 16.242], [3.698, 7.088, 14.975], [6.527, 1.45, 17.831], [10.17, 9.467, 14.596], [5.153, 2.645, 13.611], [5.042, 6.592, 20.224], [1.22, 3.273, 19.383], [10.39, 6.915, 16.777], [1.614, 3.067, 16.582], [6.382, 9.219, 14.004], [9.096, 3.546, 14.193], [3.987, 5.94, 11.968], [3.766, 4.284, 13.876], [5.559, 9.599, 15.993]]}, "structure_after_r2SCAN": {"cell_angstrom": [10.5, 10.5, 29.0], "elements": "Si O Si O O O O O O Si O O O O Si Si O Si O Si O O O O Si O Si Si O O Si O O Si Si Si O O O Si O Si O O O Si Si Si Si O O O O O O O O O O O Si Si O O Si O O Si O O O O O O O Hf Hf O O Hf O O O Hf O O Hf O Hf O O Hf O Hf O O Hf Hf O O Hf O O Hf O O O O Hf Hf Hf O O O O O Hf O Hf O O O O O O O O Hf Hf O O O Hf Hf Hf O O O O O O Hf Hf O O Dy Ge O O Dy O Dy O O Dy Dy O O Ge O Dy O O O O", "tags": "000101000011010100011110011110011111011001010010000110010001110111100011112121111121212121212111112212112121222211122122222112111221221212221222111111111111111111111", "positions_angstrom": [[9.522, 5.212, 6.315], [1.116, 10.161, 7.525], [8.882, 2.516, 6.308], [1.7, 10.407, 11.728], [2.77, 6.05, 5.482], [9.709, 0.992, 14.133], [8.828, 3.955, 5.531], [6.67, 3.954, 8.881], [2.35, 8.626, 5.6], [1.227, 9.735, 5.936], [0.566, 5.571, 12.391], [8.605, 6.653, 12.718], [7.623, 1.512, 6.041], [4.448, 8.058, 10.121], [9.323, 7.994, 6.254], [3.379, 4.493, 9.054], [2.025, 3.406, 5.22], [4.542, 7.228, 8.765], [2.175, 1.933, 7.271], [2.99, 0.782, 11.126], [8.662, 1.256, 10.326], [0.484, 1.703, 9.289], [3.206, 2.179, 11.851], [5.944, 7.46, 7.947], [6.15, 8.318, 6.567], [4.381, 10.445, 11.326], [10.027, 6.676, 11.951], [10.182, 7.996, 9.359], [2.805, 0.615, 9.503], [8.635, 5.38, 7.682], [1.447, 2.0, 5.813], [6.802, 9.981, 10.324], [5.998, 2.03, 10.78], [3.545, 6.652, 16.279], [10.248, 2.35, 13.419], [9.854, 2.365, 10.266], [1.71, 0.561, 5.092], [4.225, 3.127, 9.285], [5.432, 7.761, 12.59], [3.375, 7.465, 6.051], [9.518, 6.581, 5.472], [5.909, 0.448, 11.261], [7.717, 8.217, 6.147], [4.473, 5.691, 9.21], [3.365, 7.484, 7.676], [2.111, 4.739, 6.196], [1.473, 8.819, 11.437], [8.258, 4.146, 8.658], [6.875, 0.624, 7.207], [3.033, 4.495, 7.492], [9.944, 7.774, 7.761], [1.952, 6.279, 16.524], [10.413, 2.465, 11.797], [5.924, 9.937, 6.659], [8.842, 2.826, 7.906], [9.282, 9.212, 9.935], [4.935, 7.755, 5.595], [0.576, 4.932, 6.694], [10.242, 9.147, 5.566], [1.19, 8.436, 9.879], [8.234, 10.363, 9.652], [5.734, 2.686, 9.283], [5.98, 1.523, 8.199], [9.805, 6.744, 10.312], [4.17, 7.488, 11.608], [9.161, 3.85, 10.011], [4.21, 7.632, 17.376], [1.67, 0.915, 8.423], [10.326, 1.927, 5.936], [8.086, 10.448, 8.052], [2.179, 4.531, 10.071], [2.762, 8.12, 12.067], [6.802, 6.794, 14.917], [3.053, 5.68, 19.074], [1.734, 4.492, 23.648], [1.552, 10.036, 17.486], [8.74, 5.937, 22.118], [4.036, 3.317, 18.432], [8.581, 5.988, 19.932], [7.147, 7.32, 19.577], [1.331, 2.614, 13.828], [1.703, 0.714, 19.942], [6.982, 2.102, 21.642], [10.462, 1.825, 19.39], [1.728, 2.049, 23.586], [8.104, 4.38, 16.206], [3.483, 3.345, 23.224], [6.961, 8.839, 18.384], [6.984, 3.352, 23.229], [4.14, 5.145, 16.634], [5.237, 9.743, 23.645], [2.079, 4.429, 17.748], [10.481, 7.344, 21.627], [5.056, 5.07, 18.444], [9.02, 2.976, 18.406], [0.642, 8.531, 16.344], [7.303, 7.994, 16.581], [5.296, 0.721, 16.355], [6.987, 10.072, 21.832], [8.74, 9.749, 23.643], [7.058, 1.989, 19.421], [3.487, 4.816, 21.833], [10.616, 5.24, 17.706], [3.38, 1.76, 19.41], [10.484, 10.071, 21.821], [3.5, 0.52, 17.7], [3.482, 2.094, 21.637], [1.667, 8.655, 18.805], [5.238, 0.686, 22.123], [10.487, 8.598, 23.211], [1.735, 0.683, 22.11], [10.476, 2.098, 21.631], [9.979, 6.363, 15.053], [8.996, 7.109, 17.394], [6.687, 3.921, 18.989], [8.736, 2.056, 23.594], [5.238, 5.934, 22.121], [6.62, 4.48, 13.515], [3.489, 8.597, 23.215], [6.998, 7.35, 21.636], [3.491, 7.343, 21.632], [3.489, 10.068, 21.824], [5.231, 4.495, 23.653], [6.747, 6.227, 17.829], [1.618, 0.206, 15.408], [1.737, 7.301, 23.58], [3.958, 1.537, 14.934], [5.098, 5.838, 13.701], [8.546, 4.967, 18.095], [8.747, 7.306, 23.593], [6.986, 4.822, 21.839], [8.471, 9.01, 15.196], [8.735, 0.69, 22.116], [1.736, 5.929, 22.114], [8.366, 5.339, 14.333], [5.23, 2.052, 23.598], [8.684, 0.952, 20.037], [5.242, 7.302, 23.591], [8.736, 4.5, 23.65], [10.486, 4.816, 21.829], [5.248, 1.101, 19.974], [6.992, 8.599, 23.221], [10.483, 3.346, 23.22], [1.738, 9.743, 23.635], [10.512, 0.73, 17.734], [2.31, 4.283, 12.196], [2.24, 1.838, 15.154], [0.191, 8.273, 12.353], [6.428, 0.446, 12.779], [3.42, 7.788, 19.396], [6.491, 1.867, 15.17], [8.418, 2.215, 16.046], [3.872, 7.018, 14.775], [6.805, 1.268, 17.589], [10.46, 9.401, 14.472], [5.37, 2.59, 13.423], [5.368, 6.424, 19.994], [1.517, 3.144, 19.197], [10.645, 6.79, 16.614], [1.914, 2.948, 16.427], [6.803, 8.994, 13.733], [9.264, 3.464, 14.059], [4.019, 5.898, 11.9], [3.969, 4.202, 13.772], [5.898, 9.488, 15.676]]}, "notes_on_the_results": {"known_limit": "Where our DFT code holds a lanthanide's 4f shell in the core, it uses pslibrary's PAW files with an added f projector. That projector was set by agreement with VASP, so a repeat in VASP isn't wholly independent. "}, "run_times": ["melt and quench of 2 cells with the learned potential PET-MAD, 64 runs (165 atoms): 2,456 to 5,057 s each on 4 vCPUs (AMD EPYC, Intel Xeon).", "r²SCAN relaxation in our DFT code, 128 runs (165 atoms): 150 to 1,393 s each on 16 vCPUs (AMD EPYC, Intel Xeon).", "HSE06 single point in our DFT code, 3 runs (165 atoms): 461 to 1,679 s each on 16 vCPUs (AMD EPYC, Intel Xeon)."]}